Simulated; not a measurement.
{"formula": "Ag2AuIn", "space_group": "F-43m", "property": "relaxed structure and formation energy", "method": {"name": "r²SCAN", "program": "dft", "known_error": "On alloys and other crystals with few anions or none in our tests, it missed measured formation enthalpies by 0.05 eV per atom and volumes by 1.5% on average. Its competing phases and elements may have used any of our builds. Put on one zero, their energies agreed within 0.13 meV per atom in nine of ten, but about one magnetic run in fifty ended in another state."}, "notes": ["A learned potential took the relaxation's first steps, and DFT finished it. No distortion of lower symmetry was looked for, except any that an order of spins or orbitals brings, so the crystal may be unstable against one.", "The values with spin–orbit coupling rest on a further run, with no atom moved. All the others leave it out.", "The hull is built from a list of measured and predicted phases of these elements, in the same method. Most of those were relaxed by a learned potential and then loosely by DFT, which in a few left the potential's cell as it was.", "In our tests the cohesive energies of 22 transition metals missed by 0.4 eV per atom on average, and a compound carries its elements' errors in proportion.", "The states at the Fermi level are averaged over about 0.1 eV.", "A label such as Ag1 counts that element's sites, in the structure's order.", "The formation energy is relative to fcc Ag, fcc Au and tetragonal In."], "structure": {"cell": {"a": 6.651}, "sites": [["Ag", "4a", 0, 0, 0], ["Ag", "4c", 0.25, 0.25, 0.25], ["Au", "4b", 0.5, 0.5, 0.5], ["In", "4d", 0.75, 0.75, 0.75]], "relaxed_in": "r²SCAN", "before_relaxation": {"source": "a calculated one from the Open Quantum Materials Database", "space_group": "F-43m", "cell": {"a": 6.674}, "sites": [["Ag", "4a", 0, 0, 0], ["Ag", "4c", 0.25, 0.25, 0.25], ["Au", "4b", 0.5, 0.5, 0.5], ["In", "4d", 0.75, 0.75, 0.75]]}}, "values": {"formation_energy_eV_per_atom": -0.112, "energy_above_hull_meV_per_atom": 36, "cohesive_energy_eV_per_atom": 3.0, "band_gap_eV": 0.0, "states_at_fermi_level_per_eV_per_atom": 0.26, "unenhanced_sommerfeld_coefficient_mJ_per_K2_per_mol_of_atoms": 0.61, "density_g_per_cm3": 11.91, "volume_Å3_per_atom": 18.38, "magnetic_order": "none", "formation_energy_with_spin_orbit_eV_per_atom": -0.113, "band_gap_with_spin_orbit_eV": 0.0, "states_at_fermi_level_with_spin_orbit_per_eV_per_atom": 0.26, "dimensions_of_bonding": 3, "is_polar": false, "nearest_neighbours_Å": {"Ag–Ag": 2.88, "Ag–Au": 2.88, "Au–In": 2.88}, "neighbours": {"Ag1": "4 Ag at 2.88 Å, 4 In at 2.88 Å and 6 Au at 3.33 Å", "Ag2": "4 Ag at 2.88 Å, 4 Au at 2.88 Å and 6 In at 3.33 Å", "Au": "10 Ag (4 at 2.88 and 6 at 3.33 Å) and 4 In at 2.88 Å", "In": "4 Au at 2.88 Å and 10 Ag (4 at 2.88 and 6 at 3.33 Å)"}, "lowest_mixture_of_other_formulas": [{"formula": "Ag3Au", "space_group": "Pm-3m", "share_of_atoms": 0.4, "formation_energy_eV_per_atom": -0.059, "structure_is_from": "the Materials Project"}, {"formula": "AuIn2", "space_group": "Fm-3m", "share_of_atoms": 0.375, "formation_energy_eV_per_atom": -0.312, "structure_is_from": "the Materials Project"}, {"formula": "Ag8Au", "space_group": "I4/mmm", "share_of_atoms": 0.225, "formation_energy_eV_per_atom": -0.03, "structure_is_from": "Alexandria"}], "energy_above_that_mixture_meV_per_atom": 36}, "notes_on_the_results": {"notes": ["Another structure of this formula, one from Alexandria in space group Immm, lies 8 meV per atom below the crystal. That structure has a formation energy of −0.120 eV per atom and 18.3 Å³ per atom, and is listed with 4 atoms in its primitive cell. On its own mesh of k-points, that structure's gap is zero in r²SCAN.", "No lower state came from starting with parallel spins."]}, "run_times": {"relaxation_and_ground_state": ["The learned potential PET-MAD, first guess at the structure, which DFT may not use (4 atoms): 17 s on 4 vCPUs (AMD EPYC).", "r²SCAN single point, 4 runs (4 atoms): from 7 s (5×5×5 k-mesh, spin-polarised) to 9 s (432 k-points, spin-polarised, light settings) on 4 vCPUs (Intel Xeon), summing to 32 s.", "r²SCAN relaxation, 2 runs (4 atoms, 4 steps): 13 s (8×8×8 k-mesh) and 25 s (14×14×14 k-mesh) on 4 vCPUs (Intel Xeon).", "r²SCAN single point with band energies (4 atoms, 9×9×9 k-mesh, bands at 108 k-points): 8 s on 4 vCPUs (Intel Xeon).", "r²SCAN single point with density of states (4 atoms, 12×12×12 k-mesh): 20 s on 4 vCPUs (Intel Xeon).", "r²SCAN+SOC single point with density of states (4 atoms, 12×12×12 k-mesh): 13 s on 16 vCPUs (Intel Xeon).", "Together these used 11 vCPU-minutes."]}}